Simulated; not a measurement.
{"formula": "Mg3FePt4", "space_group": "P4/mmm", "property": "Bader charges", "method": {"name": "r²SCAN, with Bader's analysis of the density", "program": "our DFT code", "known_error": "In our tests on over 100 crystals, our DFT code's and VASP's mean charges of an element differed by 0.01 e in the median, and by about 0.3 e at most, in perchlorates, where our DFT code's match a calculation with all the electrons."}, "notes": ["Sites are numbered by element in the order of the structure's list, and are given only where an element's atoms differ by 0.05 e or more.", "A Bader charge is not an oxidation state: in a salt it's usually smaller, and in an alloy it also counts how the atoms share the space.", "Our own script averages the atoms' charges, and gives any maximum of the density on a bond between two like atoms of a non-metal or metalloid to those atoms.", "Electrons between the atoms, as in an electride, count as an atom's unless the density has a maximum there.", "The values leave out spin–orbit coupling.", "The remaining notes are on the crystal's structure and ground state.", "r²SCAN puts the magnetic metals Cr, Fe and Co too low in energy beside many of their compounds, so one that has been made can seem unstable, most of all where that element is among its competing phases.", "r²SCAN can give a metal moments that are too large, or that the real one lacks, and can choose the wrong order."], "values": {"mean_charges_e": {"Mg": 1.62, "Fe": 0.91, "Pt": -1.44}, "charges_of_unlike_sites_e": {"Pt1": -1.63, "Pt2": -1.25}, "mean_basin_volumes_Å3": {"Mg": 5.2, "Fe": 9.7, "Pt": 24.0}}, "structure": {"cell": {"a": 2.924, "c": 14.191}, "sites": [["Mg", "1a", 0, 0, 0], ["Mg", "2g", 0, 0, 0.2529], ["Fe", "1b", 0, 0, 0.5], ["Pt", "2h", 0.5, 0.5, 0.1264], ["Pt", "2h", 0.5, 0.5, 0.385]], "relaxed_in": "r²SCAN", "starting_structure": "a calculated one from the Alexandria database"}, "ground_state": {"method": "r²SCAN", "program": "our DFT code", "energy_above_hull_meV_per_atom": 19, "magnetic_order": "antiferromagnetic"}, "run_times": {"this_property": ["Our DFT code, r²SCAN single point with Bader charges (16 atoms, 392 k-points, spin-polarised): 35 s on 16 vCPUs (AMD EPYC)."]}}